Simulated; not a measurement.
{"formula": "KInBr4", "space_group": "Pnna", "property": "lattice thermal conductivity", "of": {"temperature_K": 600}, "method": {"name": "the phonons' Boltzmann equation with three-phonon, four-phonon and isotope scattering, and wave-like tunnelling between branches, on forces from r²SCAN+rVV10", "program": "The DFT code, phono3py 4.13 and FourPhonon 1.3, with our own scripts for the force constants", "known_error": "In our tests near 300 K, some in PBEsol, crystals that were too anharmonic for this method or had imaginary modes came out at 0.3 to 4 times the measured value."}, "notes": ["An element's sites are numbered in the order in which the structure lists them.", "Wavevectors q are in the reciprocal axes of the conventional cell.", "The remaining notes are on the crystal's structure and ground state.", "The gap of a halide in r²SCAN+rVV10 is typically 25 to 35% too narrow, by our tests."], "caution": "Some of these results are doubtful; see the notes after them.", "values": {"conductivity_W_per_m_K": null}, "structure": {"cell": {"a": 7.864, "b": 10.199, "c": 10.325}, "sites": [["K", "4d", 0.177, 0.25, 0.25], ["In", "4c", 0.25, 0, 0.6793], ["Br", "8e", 0.0049, 0.546, 0.3208], ["Br", "8e", 0.1521, 0.6923, 0.9549]], "relaxed_in": "r²SCAN+rVV10", "starting_structure": "a measured one from the Crystallography Open Database"}, "ground_state": {"method": "r²SCAN+rVV10", "program": "dft", "energy_above_hull_meV_per_atom": 0, "magnetic_order": "none"}, "notes_on_the_results": {"notes": ["The conductivity isn't settled, since in displacements as large as thermal motion's at 600 K the cubic forces are 35.7% of the harmonic ones, and we trust force constants of the lattice at rest only up to 30%. The fitted force constants give no imaginary phonon.", "Its phonons' widths are on average 25.4% of their frequencies, counting none as over 100%, where we trust this perturbation theory only up to 8%. Without four-phonon scattering, whose calculated rates are unsure once they are so high, the mean width would be 11.4%. The solution itself came to 0.20 W/(m K), as a mean over directions. That and the figures below may be far off, and count as no values. In our tests, crystals that were too anharmonic mostly came out at 0.4 to 0.9 times their measured conductivities, but CuI at 4 times. The force constants were fitted to the forces in 58 randomly displaced supercells, with Born charges found by perturbation theory with r²SCAN.", "By direction, the solution came to 0.22 W/(m K) along a, 0.20 along b and 0.18 along c.", "The heat capacity is 1.19 MJ/(m³ K). In displacements as large as classical thermal motion's, the cubic forces are 36% of the harmonic ones. The strongest bonds set that figure, which says little of a loosely held atom. Over all the modes, most of which carry little heat, the phonons' widths are on average 25.4% of their frequencies, and would be 11.4% without four-phonon scattering. Four-phonon collisions make 43% of the scattering of those that carry the heat.", "Half of the heat is carried by phonons below 17 cm⁻¹, and nine tenths below 81, in a spectrum that reaches 252 and whose widest gap runs from 134 to 190. Half is carried by free paths of over 2.0 nm, in modes that hold 0.53% of the heat capacity. Half is carried by phonons that are faster than 1.1 km/s, and half by those that live longer than 1.7 ps. These medians follow whichever modes still carry the heat, so more scattering can raise them.", "By frequency, in steps of 20 cm⁻¹ from zero, the shares of the heat are 59, 17, 8, 6, 3, 1 and 1%, with 5% above 140. By branch, counted from the lowest at each wavevector, the first 6 carry 18, 26, 19, 1, 1 and 2%, and the other 66 together 32%.", "These are the 8 modes with the largest shares of the heat on this mesh of 343 wavevectors, each with its number of equivalent wavevectors, its frequency, speed and lifetime, and their joint share: branch 3 at q = (0, 1/7, 0), ×2, 11 cm⁻¹, 2.3 km/s, 8.3 ps, 4.2%; branch 3 at q = (1/7, 0, 0), ×2, 16 cm⁻¹, 2.4 km/s, 5.0 ps, 4.1%; branch 2 at q = (1/7, 1/7, 0), ×4, 10 cm⁻¹, 1.3 km/s, 8.6 ps, 3.1%; branch 2 at q = (1/7, 1/7, 1/7), ×8, 12 cm⁻¹, 1.4 km/s, 4.1 ps, 2.9%; branch 3 at q = (0, 0, 1/7), ×2, 11 cm⁻¹, 2.4 km/s, 4.8 ps, 2.8%; branch 2 at q = (0, 1/7, 0), ×2, 7 cm⁻¹, 1.5 km/s, 12 ps, 2.6%; branch 2 at q = (0, 1/7, 1/7), ×4, 9 cm⁻¹, 1.3 km/s, 8.1 ps, 2.5%; branch 3 at q = (1/7, 1/7, 0), ×4, 19 cm⁻¹, 2.1 km/s, 2.8 ps, 2.5%. The modes nearest Γ also stand for the longer waves that the mesh misses, so their shares, and those of the lowest frequencies, depend on the mesh. The four-phonon rates are sampled at random, so the lifetime and share of a mode that is scattered mostly that way can be far off.", "It would be 26% higher without four-phonon scattering, the same with one isotope of each element, and the same by relaxation times. Tunnelling between modes gives 76% of it, or 0.15 W/(m K), which is left out of the shares of the heat above. Our own correction for the longest sound waves, which phono3py's mesh samples poorly, gives 4% of the conductivity. In grains of 100 nm, whose walls scatter every phonon, it is 0.20 W/(m K), or 100% as much. That includes 0.15 W/(m K) of tunnelling, which was calculated again with the walls' scattering added to the modes' widths. Of the heat in those grains, tunnelling aside, half is carried below 18 cm⁻¹ and nine tenths below 83, and the lowest three branches carry 61%. With tunnelling, the conductivity within such a grain is 0.22 W/(m K) along a, 0.20 along b and 0.18 along c. Tunnelling isn't calculated again for the mean values without four-phonon scattering and with one isotope of each element, but is held at 0.15 W/(m K).", "By the fitted force constants, the lowest optical mode at Γ is 22 cm⁻¹, with 72% of its kinetic energy on Br (47% on Br2 and 26% on Br1) and 26% on In; and the lowest mode of the waves that double the cell, at q = (0, 0, 1/2), is 12 cm⁻¹, with 67% of its kinetic energy on Br (35% on Br2 and 33% on Br1) and 26% on In. Under 40 cm⁻¹ the fit can be off by tens of cm⁻¹, and can hide a weak instability. A mode can be low because its atoms are heavy, so these shares needn't show which atom is held most loosely.", "At 600 K its phonons are strongly damped. Heat then also shifts their frequencies, which is left out, and can change the value by a third or more.", "A separate calculation of its harmonic spectrum, by frozen waves, found no imaginary mode at its own wavevectors."]}, "run_times": {"this_property": ["Drawing of randomly displaced supercells: 2 s on 4 vCPUs (AMD EPYC).", "r²SCAN+rVV10 single point, 62 runs: from 7 s (72 atoms, 1 k-point) to 43 s (120 atoms, 4 k-points) on 16 vCPUs (AMD EPYC), summing to 16 min.", "r²SCAN DFPT permittivity and Born charges with their ground state (24 atoms, 3×3×3 k-mesh, further k-points of its own for the field's response): 29 s on 16 vCPUs (AMD EPYC).", "phono3py and FourPhonon, phonon Boltzmann transport with three-phonon scattering and randomly sampled four-phonon processes, after a fit of force constants to given forces (24 atoms, 343 three-phonon q-points): 4.0 min on 16 vCPUs (AMD EPYC).", "Together these used 5.4 vCPU-hours."]}}